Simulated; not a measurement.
{"formula": "Hf5TiFe6", "space_group": "Immm", "property": "Bader charges", "method": {"name": "r²SCAN, with Bader's analysis of the density", "program": "our DFT code", "known_error": "In our tests on over 100 crystals, our DFT code's and VASP's mean charges of an element differed by 0.01 e in the median, and by about 0.3 e at most, in perchlorates, where our DFT code's match a calculation with all the electrons."}, "notes": ["A Bader charge is not an oxidation state: in a salt it's usually smaller, and in an alloy it also counts how the atoms share the space.", "Our own script averages the atoms' charges, and gives any maximum of the density on a bond between two like atoms of a non-metal or metalloid to those atoms.", "Electrons between the atoms, as in an electride, count as an atom's unless the density has a maximum there.", "The values leave out spin–orbit coupling.", "The remaining notes are on the crystal's structure and ground state.", "r²SCAN puts the magnetic metals Cr, Fe and Co too low in energy beside many of their compounds, so one that has been made can seem unstable, most of all where that element is among its competing phases."], "caution": "The crystal's structure or ground state is in some doubt; see the notes after the results.", "structure": {"cell": {"a": 4.4, "b": 6.177, "c": 13.203}, "sites": [["Hf", "2a", 0, 0, 0], ["Hf", "4i", 0, 0, 0.336], ["Hf", "4j", 0.5, 0, 0.1673], ["Ti", "2d", 0.5, 0, 0.5], ["Fe", "4h", 0, 0.2447, 0.5], ["Fe", "8l", 0, 0.2531, 0.1641]], "relaxed_in": "r²SCAN", "starting_structure": "a calculated one from the Alexandria database"}, "values": {"mean_charges_e": {"Hf": 1.29, "Ti": 1.31, "Fe": -1.29}, "mean_basin_volumes_Å3": {"Hf": 13.6, "Ti": 10.2, "Fe": 16.9}}, "ground_state": {"method": "r²SCAN", "program": "our DFT code", "energy_above_hull_meV_per_atom": 73, "magnetic_order": "antiferromagnetic"}, "notes_on_the_results": {"notes": ["The remaining notes are on the crystal's structure and ground state.", "DFT often gives a metal weak moments that the real one lacks, so this one's may not be real."]}, "run_times": {"this_property": ["Our DFT code, r²SCAN single point with Bader charges (24 atoms, 240 k-points, spin-polarised): 93 s on 16 vCPUs (AMD EPYC)."]}}